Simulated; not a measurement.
{"material": "amorphous SiO₂/largely crystalline HfO₂ with an oxide layer of 75% Tm and 25% Po", "family": "dipole layers between amorphous silica and largely crystalline hafnia", "design": {"dopant": "Po", "codopant": "Tm", "share": 75}, "added_cations_1e14_per_cm2": {"Po": 1.81, "Tm": 5.44}, "method": "Learned potentials made this structure. NEP89 quenched the two films, and PET-MAD relaxed them, and then, with every mass set to 25 u, melted the middle of the stack at 5000 K, held it at 3200 K for 4.5 ps, cooled it to 1400 K in 9 ps and then to 100 K, and relaxed it. r²SCAN in our DFT code at 500 eV (PAW, Γ point, dipole correction) then relaxed it for up to 12 steps, towards 0.12 eV/Å. Atoms tagged 0 stayed where the potentials put them, and those tagged 2 moved as one body. The undoped stacks' and crystalline oxides' values were calculated beforehand in our DFT code, with the same PAW files. A threshold shift is the vacuum step of a blank, which is the same stack with a layer of HfO₂, less this stack's. The learned potential is poor for open 4f shells, so it melted Lu in place of Tm, and only the DFT relaxation tells the two apart. There Tm is trivalent, with its 4f electrons held in the core, so their levels are left out of the gap.", "check_against_measurements": "This method missed its check: for six elements, differences between mean shifts were 0.32 V off, where 0.25 was allowed and predicting no change gives 0.44. That supports a large change's direction, and not its size. The other quantities are unchecked. No measured shift was compared for Po. No measured shift was compared for Tm.", "limits": "There is no silicon channel, gate metal or fixed charge, and the layer was put at the interface by hand. The potentials have no explicit long-range electrostatics. PET-MAD's energies favour large dipoles more than r²SCAN's do, so it probably exaggerates differences between layers. The slab's free faces can set its gap. The melt's height is fixed by an assumed volume for each oxide, which the added thickness mostly repeats.", "note": "This is one small glass. Its step scatters from glass to glass by 0.6 to 1.2 V, depending on the layer, so only the mean of many is a prediction. A state's shares are as our DFT code divides it among the atoms, and another division would give other shares.", "caution": "Some of these results are doubtful; see the notes after them.", "zero_of_the_shifts": "The blank only adds HfO₂ to HfO₂, which should shift nothing, yet its vacuum step lies 0.26 ± 0.05 V from that of the stack with no layer, for an unknown cause. So the zero of these shifts is unsure by about that much, and those from the blank were mostly more negative than the measured ones.", "threshold_shift_of_all_cells_V": {"mean": -0.529, "standard_error": 0.073, "cells": 125, "mean_from_the_stack_with_no_layer": -0.262}, "r2SCAN": {"vacuum_step_hafnia_less_silica_eV": -1.62, "slab_gap_eV": 3.768, "highest_filled_state_shares": {"Si": 0.01, "O": 0.95, "Hf": 0.01, "Tm": 0.02, "Po": 0.01}, "lowest_empty_state_shares": {"Si": 0.02, "O": 0.5, "Hf": 0.03, "Tm": 0.03, "Po": 0.43}, "threshold_shift_V": -0.297, "largest_force_left_eV_per_angstrom": 0.084, "dopants": {"Po": {"effective_coordination_number": 3.44, "oxygen_bond_angstrom": 2.067, "share_of_its_oxygens_on_Si": 0.43, "share_of_its_oxygens_on_Hf": 0.43}, "Tm": {"effective_coordination_number": 5.15, "oxygen_bond_angstrom": 2.218, "share_of_its_oxygens_on_Si": 0.33, "share_of_its_oxygens_on_Hf": 0.62}}, "Si_O_Si_bridges": 42, "oxygens_on_one_Si": 12, "O_O_bonds": 0}, "structure_from_the_learned_potentials": {"cell_angstrom": [10.5, 10.5, 29.0], "elements": "Si Si O O Si O Si O O O O O Si O O O Si O O O O Si O O Si O O O O O Si O O O O O O Si O O Si O O O Si O O O O O O Si O Si O O O Si O Si Si O Si Si Si Si Si O Si O Si O O O O Hf O Hf O O Hf O O Hf Hf Hf O Hf Hf O Hf O O O O O O O O Hf Hf O O O Hf Hf O Hf O O O O O Hf O O Hf Hf O O O Hf O O O O O Hf O O O Hf Hf O O O O Hf Hf Hf O O O O O Tm Tm O Tm O Tm O O O O O O O O O Po Po Tm Tm O", "tags": "111011001010100101001111001110011000111011100111001000000111101000000110222122221111121121111222212122212212221121122211112111211122212211212121111111111111111111111", "positions_angstrom": [[1.203, 7.986, 12.149], [1.394, 5.179, 11.192], [10.207, 8.726, 12.218], [8.092, 8.083, 7.765], [0.295, 3.027, 9.092], [1.131, 6.777, 11.067], [3.524, 4.917, 7.791], [3.116, 3.634, 6.846], [3.267, 0.696, 10.782], [4.098, 6.416, 5.299], [5.033, 3.637, 11.868], [0.769, 2.7, 5.87], [2.77, 0.09, 12.233], [2.774, 8.664, 6.269], [2.64, 6.227, 7.432], [7.676, 1.77, 9.696], [5.498, 5.743, 5.931], [0.795, 4.411, 9.863], [1.29, 6.825, 5.343], [4.812, 10.078, 5.863], [4.001, 4.933, 14.784], [4.322, 4.487, 10.651], [0.684, 4.6, 12.512], [4.014, 0.061, 13.298], [6.309, 0.128, 6.057], [5.06, 5.32, 7.438], [7.555, 8.89, 11.724], [6.544, 7.346, 9.991], [3.453, 4.278, 9.279], [6.863, 2.955, 7.5], [2.055, 2.389, 6.826], [5.129, 1.634, 9.268], [5.35, 9.657, 10.354], [10.346, 6.828, 7.684], [1.585, 2.335, 8.384], [8.13, 5.674, 8.778], [1.472, 0.786, 12.831], [8.905, 1.184, 10.566], [9.317, 5.486, 17.607], [6.619, 6.899, 5.875], [2.717, 4.583, 15.756], [10.184, 2.124, 10.268], [9.314, 7.595, 10.076], [3.594, 10.123, 8.298], [2.75, 7.057, 6.038], [7.684, 5.283, 11.436], [5.644, 5.038, 9.908], [9.276, 10.16, 10.134], [6.418, 1.572, 5.298], [9.166, 7.465, 5.443], [8.528, 1.167, 12.114], [3.431, 10.082, 6.692], [10.021, 4.987, 5.933], [7.791, 7.989, 6.158], [2.642, 0.963, 6.328], [6.151, 4.342, 5.324], [6.517, 0.387, 7.642], [6.069, 8.396, 11.12], [2.378, 9.024, 11.802], [4.323, 0.242, 9.649], [0.222, 4.207, 14.034], [9.66, 3.036, 7.853], [7.042, 5.804, 10.029], [9.029, 7.041, 8.604], [10.364, 6.546, 6.073], [6.956, 3.012, 5.867], [6.589, 1.735, 8.528], [8.534, 3.008, 5.471], [9.867, 3.431, 6.278], [2.17, 6.083, 16.216], [9.044, 8.846, 11.049], [7.341, 9.453, 5.605], [5.97, 7.44, 23.696], [8.362, 9.189, 21.689], [3.162, 0.44, 23.644], [5.057, 9.286, 19.529], [5.641, 2.19, 21.885], [9.779, 0.436, 22.174], [5.969, 0.44, 23.696], [3.113, 9.191, 21.687], [6.728, 2.443, 19.637], [4.789, 7.38, 20.156], [9.732, 7.578, 20.091], [0.005, 2.127, 19.143], [8.219, 5.314, 15.955], [7.114, 9.189, 23.274], [5.773, 2.356, 14.205], [3.502, 7.606, 16.974], [4.528, 7.44, 22.169], [7.704, 3.264, 16.294], [1.364, 8.937, 19.668], [9.781, 3.92, 20.068], [1.705, 7.035, 19.639], [5.641, 5.689, 21.884], [3.112, 2.191, 21.687], [0.72, 0.437, 23.7], [3.112, 5.693, 21.687], [9.765, 2.93, 14.026], [8.41, 3.941, 23.648], [2.657, 5.307, 19.667], [1.866, 5.687, 23.274], [5.969, 3.941, 23.698], [0.39, 9.188, 21.886], [6.851, 10.175, 19.646], [7.115, 5.689, 23.274], [1.865, 2.188, 23.274], [2.101, 8.665, 16.123], [7.114, 2.189, 23.275], [0.72, 3.938, 23.702], [3.161, 3.94, 23.642], [4.782, 7.63, 15.422], [3.868, 5.95, 18.2], [8.362, 2.191, 21.69], [8.915, 5.694, 19.492], [8.163, 7.358, 15.671], [3.162, 7.44, 23.645], [9.778, 7.438, 22.174], [4.529, 3.941, 22.17], [10.248, 1.659, 17.114], [0.111, 9.093, 18.158], [7.103, 4.454, 19.556], [5.827, 5.953, 18.927], [0.39, 5.688, 21.888], [5.805, 10.153, 15.474], [7.446, 7.192, 19.131], [7.981, 9.794, 17.344], [0.389, 2.188, 21.889], [8.572, 9.222, 19.293], [1.702, 3.62, 19.232], [8.354, 1.946, 18.744], [0.722, 7.438, 23.699], [1.866, 9.186, 23.273], [9.778, 3.937, 22.175], [10.446, 9.77, 15.153], [8.411, 7.44, 23.649], [8.411, 0.438, 23.647], [3.099, 9.075, 18.591], [6.699, 8.558, 16.262], [4.529, 0.441, 22.171], [8.32, 1.406, 16.642], [5.64, 9.191, 21.884], [9.89, 0.265, 20.054], [8.362, 5.692, 21.689], [4.403, 4.088, 20.017], [5.439, 8.27, 17.795], [3.432, 2.282, 18.938], [1.101, 10.402, 16.795], [1.536, 3.857, 14.924], [0.37, 7.63, 15.326], [8.078, 0.735, 14.8], [5.487, 3.682, 16.032], [3.369, 3.502, 16.821], [5.586, 2.37, 18.075], [9.949, 5.488, 14.746], [6.809, 4.904, 14.292], [4.448, 0.628, 20.067], [3.059, 5.173, 11.506], [1.68, 0.953, 18.792], [5.195, 7.712, 12.276], [6.344, 5.507, 17.022], [6.991, 3.709, 12.696], [6.103, 0.43, 13.663], [3.909, 6.827, 13.68], [10.026, 0.838, 13.636], [1.646, 7.345, 13.589]]}, "structure_after_r2SCAN": {"cell_angstrom": [10.5, 10.5, 29.0], "elements": "Si Si O O Si O Si O O O O O Si O O O Si O O O O Si O O Si O O O O O Si O O O O O O Si O O Si O O O Si O O O O O O Si O Si O O O Si O Si Si O Si Si Si Si Si O Si O Si O O O O Hf O Hf O O Hf O O Hf Hf Hf O Hf Hf O Hf O O O O O O O O Hf Hf O O O Hf Hf O Hf O O O O O Hf O O Hf Hf O O O Hf O O O O O Hf O O O Hf Hf O O O O Hf Hf Hf O O O O O Tm Tm O Tm O Tm O O O O O O O O O Po Po Tm Tm O", "tags": "111011001010100101001111001110011000111011100111001000000111101000000110222122221111121121111222212122212212221121122211112111211122212211212121111111111111111111111", "positions_angstrom": [[1.202, 8.049, 11.978], [1.398, 5.274, 11.09], [10.146, 8.598, 12.247], [8.092, 8.083, 7.765], [0.299, 3.038, 9.077], [1.225, 6.876, 10.855], [3.524, 4.917, 7.791], [3.116, 3.634, 6.846], [3.177, 0.852, 10.664], [4.098, 6.416, 5.299], [5.032, 3.564, 11.742], [0.769, 2.7, 5.87], [2.571, 0.277, 12.079], [2.774, 8.664, 6.269], [2.64, 6.227, 7.432], [7.714, 1.744, 9.637], [5.498, 5.743, 5.931], [0.789, 4.44, 9.815], [1.29, 6.825, 5.343], [4.812, 10.078, 5.863], [3.687, 4.912, 14.646], [4.302, 4.484, 10.621], [0.618, 4.847, 12.425], [3.782, 0.273, 13.173], [6.309, 0.128, 6.057], [5.06, 5.32, 7.438], [7.519, 8.942, 11.705], [6.555, 7.418, 9.952], [3.437, 4.258, 9.262], [6.863, 2.955, 7.5], [2.055, 2.389, 6.826], [5.129, 1.673, 9.25], [5.305, 9.748, 10.372], [10.346, 6.828, 7.684], [1.585, 2.335, 8.384], [8.13, 5.674, 8.778], [1.255, 0.972, 12.647], [8.929, 1.181, 10.521], [9.028, 5.674, 17.414], [6.619, 6.899, 5.875], [2.389, 4.682, 15.628], [10.198, 2.137, 10.256], [9.285, 7.592, 10.081], [3.594, 10.123, 8.298], [2.75, 7.057, 6.038], [7.66, 5.299, 11.406], [5.576, 5.176, 9.925], [9.338, 10.147, 10.167], [6.418, 1.572, 5.298], [9.166, 7.465, 5.443], [8.44, 1.21, 12.03], [3.431, 10.082, 6.692], [10.021, 4.987, 5.933], [7.791, 7.989, 6.158], [2.642, 0.963, 6.328], [6.151, 4.342, 5.324], [6.517, 0.387, 7.642], [6.044, 8.459, 11.075], [2.202, 9.229, 11.598], [4.282, 0.309, 9.623], [-0.05, 4.483, 13.864], [9.66, 3.036, 7.853], [7.019, 5.858, 10.01], [9.029, 7.041, 8.604], [10.364, 6.546, 6.073], [6.956, 3.012, 5.867], [6.589, 1.735, 8.528], [8.534, 3.008, 5.471], [9.867, 3.431, 6.278], [1.908, 6.204, 16.041], [9.012, 8.838, 11.06], [7.341, 9.453, 5.605], [5.618, 7.678, 23.448], [8.01, 9.427, 21.44], [2.81, 0.677, 23.395], [4.761, 9.53, 19.289], [5.289, 2.428, 21.636], [9.427, 0.674, 21.926], [5.617, 0.678, 23.448], [2.76, 9.428, 21.438], [6.428, 2.407, 19.446], [4.45, 7.633, 19.913], [9.337, 7.776, 19.85], [-0.313, 2.388, 18.903], [7.924, 5.521, 15.792], [6.761, 9.427, 23.025], [5.522, 2.472, 14.16], [3.202, 7.789, 16.774], [4.176, 7.678, 21.921], [7.452, 3.459, 16.069], [1.089, 9.227, 19.496], [9.442, 4.158, 19.842], [1.377, 7.312, 19.432], [5.289, 5.927, 21.636], [2.76, 2.429, 21.438], [0.368, 0.674, 23.451], [2.76, 5.931, 21.439], [9.375, 3.303, 13.688], [8.058, 4.178, 23.4], [2.27, 5.558, 19.425], [1.513, 5.925, 23.026], [5.617, 4.179, 23.449], [0.038, 9.426, 21.638], [6.562, 10.574, 19.444], [6.762, 5.927, 23.026], [1.513, 2.425, 23.026], [1.771, 8.798, 15.926], [6.762, 2.426, 23.026], [0.368, 4.176, 23.454], [2.808, 4.177, 23.394], [4.535, 7.688, 15.271], [3.548, 6.171, 18.009], [8.009, 2.428, 21.441], [8.507, 5.888, 19.27], [7.87, 7.534, 15.471], [2.81, 7.678, 23.397], [9.425, 7.675, 21.926], [4.176, 4.178, 21.922], [9.973, 1.85, 16.859], [-0.205, 9.358, 18.005], [6.737, 4.565, 19.399], [5.472, 6.045, 18.797], [0.038, 5.925, 21.639], [5.57, 10.237, 15.177], [7.026, 7.377, 18.905], [7.654, 9.977, 17.154], [0.037, 2.426, 21.641], [8.295, 9.46, 19.065], [1.338, 3.852, 18.993], [8.091, 2.191, 18.507], [0.369, 7.675, 23.451], [1.514, 9.424, 23.025], [9.425, 4.175, 21.927], [10.211, 10.015, 14.985], [8.059, 7.678, 23.4], [8.059, 0.676, 23.398], [2.765, 9.347, 18.365], [6.388, 8.693, 16.055], [4.177, 0.679, 21.923], [8.031, 1.592, 16.454], [5.288, 9.428, 21.635], [9.544, 0.51, 19.832], [8.009, 5.929, 21.441], [4.013, 4.357, 19.782], [5.066, 8.633, 17.542], [3.107, 2.529, 18.737], [0.878, 10.586, 16.655], [1.14, 3.965, 14.857], [0.112, 7.884, 14.936], [7.836, 0.983, 14.601], [5.207, 3.793, 15.902], [3.032, 3.617, 16.71], [5.294, 2.513, 17.862], [9.687, 5.766, 14.54], [6.504, 5.109, 14.113], [4.138, 0.872, 19.833], [3.05, 5.204, 11.476], [1.354, 1.172, 18.645], [5.146, 7.784, 12.207], [6.054, 5.658, 16.876], [6.952, 3.792, 12.69], [5.833, 0.639, 13.455], [3.84, 6.757, 13.512], [9.848, 1.144, 13.587], [1.68, 7.43, 13.404]]}, "notes_on_the_results": {"known_limit": "Where our DFT code holds a lanthanide's 4f shell in the core, it uses pslibrary's PAW files with an added f projector. That projector was set by agreement with VASP, so a repeat in VASP isn't wholly independent. "}, "run_times": ["melt and quench of 2 cells with the learned potential PET-MAD, 64 runs (165 atoms): 2,279 to 7,648 s each on 4 vCPUs (AMD EPYC, Intel Xeon).", "r²SCAN relaxation in our DFT code, 127 runs (165 atoms): 363 to 1,879 s each on 16 vCPUs (AMD EPYC, Intel Xeon).", "HSE06 single point in our DFT code, 4 runs (165 atoms): 775 to 1,304 s each on 16 vCPUs (AMD EPYC, Intel Xeon)."]}